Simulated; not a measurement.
{"formula": "Ag2MgInS4", "space_group": "I-4", "property": "plasma frequency and Fermi velocity", "method": {"name": "r²SCAN", "program": "The DFT code and BoltzTraP2 26.3.1", "known_error": "In our tests on 28 metals, its plasma frequencies missed the measured ones by 13% in the median and were mostly too high, most of all in the magnets Fe and FeSn, at 1.7 and 2.6 times the measured."}, "notes": ["BoltzTraP2 interpolated the bands from 150 irreducible k-points. The sums over the Fermi surface are at 300 K, without spin–orbit coupling. The plasma frequency is Drude's, unscreened. All electrons are taken to have one mean free path λ, which isn't calculated. Correlations that make electrons heavier are left out."], "structure": {"cell": {"a": 5.835, "c": 11.131}, "sites": [["Ag", "2a", 0, 0, 0], ["Ag", "2c", 0, 0.5, 0.25], ["Mg", "2b", 0, 0, 0.5], ["In", "2d", 0, 0.5, 0.75], ["S", "8g", 0.2416, 0.2485, 0.6236]], "relaxed_in": "r²SCAN", "starting_structure": "a calculated one from the Alexandria database"}, "values": {"plasma_frequency_eV": 1.85, "rms_fermi_velocity_1e5_m_per_s": 1.85, "resistivity_times_mean_free_path_1e-16_ohm_m2": 29.9, "lowest_plasma_frequency_eV": 1.83, "highest_plasma_frequency_eV": 1.91, "resistivity_times_mean_free_path_along_best_axis_1e-16_ohm_m2": 28.5, "resistivity_times_mean_free_path_along_worst_axis_1e-16_ohm_m2": 33.0}, "ground_state": {"method": "r²SCAN", "program": "dft", "energy_above_hull_meV_per_atom": 95, "magnetic_order": "none"}, "notes_on_the_results": {"notes": ["The plasma frequency is 1.83 eV in the ab plane and 1.91 along c, with a root mean square of 1.85. On their own k-mesh, these sums have 0.91 states per eV and atom at the Fermi level.", "The resistivity times λ is 28.5 × 10⁻¹⁶ Ω m² in the ab plane and 33.0 along c, with a harmonic mean of 29.9."]}, "run_times": {"this_property": ["r²SCAN single point with band energies (8 atoms, 245 k-points, bands at 67 k-points): 17 s on 4 vCPUs (AMD EPYC).", "r²SCAN single point with band energies, 2 runs (8 atoms, 245 k-points): 12 s (bands at 150 k-points) and 17 s (bands at 320 k-points) on 16 vCPUs (AMD EPYC).", "BoltzTraP2, band interpolation and Boltzmann transport, 2 runs (8 atoms, 4 bands): 3 s (67 irreducible k-points) and 3 s (150 irreducible k-points) on 4 vCPUs (AMD EPYC).", "Together these used 9.3 vCPU-minutes."]}}